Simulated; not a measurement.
{"formula": "Ca2AuZn7", "space_group": "P-4m2", "property": "electric field gradients and quadrupole couplings", "method": {"name": "r²SCAN", "program": "dft", "known_error": "These runs use's own PAW data, which differ from the ground state's."}, "notes": ["The gradients are for atoms at rest. Vzz is the tensor's principal value of largest size. A coupling is the size of eQVzz/h, for the isotope's tabulated quadrupole moment Q (Stone, IAEA, INDC(NDS)-0833, 2021). A site's number counts its element's sites in the structure's order.", "Spin–orbit coupling is left out, which can move the gradients at and beside Au. In our tests it moved some heavy elements' by next to nothing, and Bi's in Bi₂Se₃ by over half."], "caution": "Some of these results are doubtful; see the notes after them.", "values": {"sites": {"Ca": {"Vzz_1e21_V_per_m2": 0.83, "asymmetry": 0.14, "isotope": "43Ca", "quadrupole_coupling_size_MHz": 0.817, "highest_NQR_line_MHz": 0.175}, "Au": {"Vzz_1e21_V_per_m2": -5.85, "asymmetry": 0.0, "Vzz_axis": "along c", "isotope": "197Au", "quadrupole_coupling_size_MHz": 77.3, "highest_NQR_line_MHz": 38.7}, "Zn1": {"Vzz_1e21_V_per_m2": -1.24, "asymmetry": 0.0, "isotope": "67Zn", "quadrupole_coupling_size_MHz": 3.67, "highest_NQR_line_MHz": 1.1}, "Zn2": {"Vzz_1e21_V_per_m2": -1.45, "asymmetry": 0.0, "isotope": "67Zn", "quadrupole_coupling_size_MHz": 4.26, "highest_NQR_line_MHz": 1.28}, "Zn3": {"Vzz_1e21_V_per_m2": -1.43, "asymmetry": 0.0, "isotope": "67Zn", "quadrupole_coupling_size_MHz": 4.21, "highest_NQR_line_MHz": 1.26}, "Zn4": {"Vzz_1e21_V_per_m2": -0.91, "asymmetry": 0.3, "isotope": "67Zn", "quadrupole_coupling_size_MHz": 2.67, "highest_NQR_line_MHz": 0.789}, "Zn5": {"Vzz_1e21_V_per_m2": 2.44, "asymmetry": 0.79, "isotope": "67Zn", "quadrupole_coupling_size_MHz": 7.2, "highest_NQR_line_MHz": 1.97}}}, "structure": {"cell": {"a": 4.146, "c": 10.918}, "sites": [["Ca", "2g", 0, 0.5, 0.2538], ["Au", "1a", 0, 0, 0], ["Zn", "1b", 0.5, 0.5, 0], ["Zn", "1c", 0.5, 0.5, 0.5], ["Zn", "1d", 0, 0, 0.5], ["Zn", "2g", 0, 0.5, 0.6328], ["Zn", "2g", 0, 0.5, 0.8583]], "relaxed_in": "r²SCAN", "starting_structure": "a calculated one from the Alexandria database"}, "ground_state": {"method": "r²SCAN", "program": "dft", "energy_above_hull_meV_per_atom": 60, "magnetic_order": "none"}, "notes_on_the_results": {"notes": ["By Löwdin's projections in the DFT code, Au's d orbitals hold 9.77 electrons, and dxy + dx²−y² − (dxz + dyz)/2 − dz² is +0.01, with z along the axis of Vzz. These counts move charge from anions to cations, so they compare only between sites with like neighbours, and to about 0.03 electron. A positive imbalance makes Vzz more positive, but uneven p orbitals, which aren't counted, often outweigh it.", "The gradient at Au is less sure than the known error says. Those of linear gold(I) were 11 to 38% too small, and those of square-planar gold(III) up to 1.9 mm/s off, most of all where the measured one is near zero.", "At Ca, Zn1, Zn2, Zn3, Zn4 and Zn5, a coarser mesh of k-points may change the gradient by up to a quarter, or by 0.04 × 10²¹ V/m² where it is small."]}, "run_times": {"this_property": ["r²SCAN single point with electric field gradients (10 atoms, 2,000 k-points): 55 s on 4 vCPUs (Intel Xeon).", "r²SCAN single point with electric field gradients on a coarser k-mesh as a check (10 atoms, 968 k-points): 78 s on 4 vCPUs (Intel Xeon).", "r²SCAN single point (10 atoms, 432 k-points): 47 s on 4 vCPUs (AMD EPYC).", "Together these used 12 vCPU-minutes."]}}